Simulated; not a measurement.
{"formula": "C12H15N5O3", "space_group": "P-1", "property": "spin–orbit splittings at the band edges", "method": {"name": "r²SCAN with spin–orbit coupling", "program": "dft", "known_error": "In our tests on 11 semiconductors with no atom heavier than tellurium, r²SCAN's split-off energies were typically 5% under the measured ones (in Carrier and Wei, arXiv:cond-mat/0403409), while its gaps are usually too narrow, and its spin splittings have had only one test against measurement (Sakano et al., arXiv:1205.3005)."}, "notes": ["The bands, and so the gap, were made self-consistent with spin–orbit coupling, with no atom moved.", "The crystal has an inversion, which with time reversal keeps every level twofold, so no band's spins are split.", "Coordinates of k are in the reciprocal axes of the conventional cell.", "The remaining notes are on the crystal's structure and ground state.", "In a crystal of molecules, the gap in r²SCAN+rVV10 was typically 35 to 45% narrower than by G₀W₀ in our tests."], "structure": {"cell": {"a": 7.874, "b": 9.302, "c": 9.558, "alpha": 69.62, "beta": 70.52, "gamma": 81.28}, "sites": [["C", "2i", 0.0107, 0.2993, 0.4034], ["C", "2i", 0.0628, 0.6751, 0.0379], ["C", "2i", 0.1748, 0.8648, 0.1088], ["C", "2i", 0.1864, 0.9066, 0.8358], ["C", "2i", 0.2575, 0.0106, 0.0547], ["C", "2i", 0.2975, 0.0685, 0.1621], ["C", "2i", 0.3051, 0.0961, 0.8947], ["C", "2i", 0.2956, 0.5889, 0.5059], ["C", "2i", 0.3299, 0.1275, 0.6222], ["C", "2i", 0.3813, 0.2162, 0.0875], ["C", "2i", 0.4207, 0.2878, 0.9268], ["C", "2i", 0.4295, 0.2823, 0.1806], ["H", "2i", -0.0039, 0.6408, 0.1631], ["H", "2i", 0.0353, 0.3813, 0.2858], ["H", "2i", -0.0329, 0.6882, 0.974], ["H", "2i", 0.0538, 0.3436, 0.4768], ["H", "2i", 0.0821, 0.1907, 0.3978], ["H", "2i", 0.1679, 0.5893, 0.0093], ["H", "2i", 0.2055, 0.8148, 0.419], ["H", "2i", 0.2216, 0.7688, 0.598], ["H", "2i", 0.2473, 0.5435, 0.436], ["H", "2i", 0.2779, 0.0735, 0.5618], ["H", "2i", 0.2793, 0.2458, 0.6029], ["H", "2i", 0.2873, 0.5042, 0.6204], ["H", "2i", 0.4337, 0.6226, 0.4427], ["H", "2i", 0.4766, 0.124, 0.5806], ["H", "2i", 0.4855, 0.3974, 0.8725], ["O", "2i", 0.1312, 0.7778, 0.2442], ["O", "2i", 0.1497, 0.8614, 0.7437], ["O", "2i", 0.2675, 0.0016, 0.3058], ["N", "2i", 0.1428, 0.8223, 0.9927], ["N", "2i", 0.1843, 0.7269, 0.5266], ["N", "2i", 0.2704, 0.0418, 0.7898], ["N", "2i", 0.3844, 0.2313, 0.8303], ["N", "2i", 0.4699, 0.336, 0.2574]], "relaxed_in": "r²SCAN+rVV10", "starting_structure": "a measured one from the Crystallography Open Database"}, "values": {"r²SCAN_gap_without_the_coupling_eV": 3.21, "r²SCAN_gap_with_the_coupling_eV": 3.21, "valence_top_at": "zone-boundary point k = (0.5, 0, 0.5)", "conduction_bottom_at": "zone-boundary point k = (0, 0.5, 0.5)", "valence_spin_splitting_meV": 0, "valence_spin_splitting_coefficient_α_eV_Å": 0, "conduction_spin_splitting_meV": 0, "conduction_spin_splitting_coefficient_α_eV_Å": 0}, "ground_state": {"method": "r²SCAN+rVV10", "program": "dft", "energy_above_hull_meV_per_atom": 178, "magnetic_order": "none"}, "notes_on_the_results": {"notes": ["Without the coupling, neither edge is a threefold level that lies clear of the other bands, so no split-off energy is given."]}, "run_times": {"this_property": ["r²SCAN single point, 2 runs (70 atoms): 7 s (18 k-points) and 20 s (72 k-points) on 16 vCPUs (AMD EPYC).", "r²SCAN single point with band energies, 2 runs (70 atoms, 18 k-points): 15 s (bands at 44 k-points) and 23 s (bands at 77 k-points) on 16 vCPUs (AMD EPYC).", "r²SCAN+SOC single point with band energies (70 atoms, 18 k-points, with a search for the band edges over many further k-points): 27 s on 16 vCPUs (AMD EPYC).", "Together these used 25 vCPU-minutes."]}}